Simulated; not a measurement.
{"material": "KNbO₃/Ba₀.₅Sr₀.₅TiO₃ on Ba₀.₅Sr₀.₅TiO₃(001)", "family": "junctions of perovskite oxides", "design": {"substrate": "Ba0.5Sr0.5TiO3", "face": "001", "first": "KNbO3", "second": "Ba0.5Sr0.5TiO3"}, "junction": "KNbO₃/Ba₀.₅Sr₀.₅TiO₃ on Ba₀.₅Sr₀.₅TiO₃(001)", "structure": "perovskite", "substrate": "Ba₀.₅Sr₀.₅TiO₃", "face": "(001)", "method": {"program": "dft", "version": "0.2.0 for most permittivities and relaxations of superlattices", "settings": "PAW at 520 eV. Each layer is relaxed in r²SCAN as a strained bulk crystal. Its band edges are those of a dielectric-dependent hybrid, which is PBE0 with its share of exact exchange set once to the inverse of the layer's electronic permittivity in r²SCAN. r²SCAN adds the shifts from a finer k-mesh and from spin–orbit coupling. The potentials at the atoms of an r²SCAN superlattice line up the two layers, whose middles are held while the interfaces relax, and the barriers are the mean of its two interfaces'."}, "check_against_measurements": {"summary": "The barrier for holes was compared with five measured junctions (Schafranek et al., 2011; Treske et al., 2015; Baniecki et al., 2017; Kim et al., 2019; Hoffmann et al., 2026), which are too few for a verdict. Two of the five are photoemission values that their authors think 0.3 and 0.4 eV too small, and two more junctions were left out since laboratories disagree. Its mean error was 0.58 eV in a value, more than the measured values' mean size of 0.34 eV, and 0.43 eV in a change between two junctions, which beats predicting no change (0.73 eV) only through one of the five. Two barriers calculated as 1.1 eV were measured as 0.16 and 0.30 eV, and one calculated as −0.54 eV as 0.15 eV. HSE06, which hadn't been chosen beforehand, did better on the same five, with 0.37 eV in a value and 0.16 eV in a change. The barrier for electrons did worse than predicting no change, with a mean error of 1.2 eV on six junctions, whose values were derived from valence offsets and gaps, or from tunnelling fits that their authors call underestimates (Kim et al., 2017 and 2019; Cho et al., 2021). Alloys and the gaps are unchecked.", "properties": {"barrier for holes": {"bar": "missed, with too few cases, an error in a change of 0.43 eV, against a bar of 0.35 and 0.73 for predicting no change, and an error in a value of 0.58 eV, against a bar of 0.17", "least_change_taken_as_resolved": "0.75 eV"}}, "failed": {"barrier for electrons": "an error in a change of 0.83 eV, against a bar of 0.13 and 0.27 for predicting no change"}}, "warnings": "An alloy is one small ordered cell, the interfaces are undoped, and the atoms don't vibrate. Whether a layer could be grown, or would relax its strain, separate or take another structure, is untested. Each bulk layer keeps a centre of inversion, so a ferroelectric is calculated unpolarised. The superlattice's free planes can polarise. In five junctions with a titanate, barring their moves in the plane changed the r²SCAN line-up by up to 0.05 eV. Relaxed in the DFT code's r²SCAN, eleven alloys' lattice constants lay from 0.1% below to 0.8% above the interpolated ones, so an alloy's strains can be out by that much. Two B cations in equal amounts are in rock-salt order, whose gap may be far from a random alloy's. The layers share an AO plane at one interface and a BO₂ plane at the other, and the barriers are the mean of the two. Those planes leave no charge even where the cations' valences differ, so any electron gas is left out.", "definitions": "The barrier for electrons is the second layer's conduction edge less the first's, and that for holes is the first's valence edge less the second's. Of the four methods, the last is the result, and the only one that the check against measurements speaks of. The substrate only sets the lattice in the plane. Strain is positive under tension, against a lattice that in an alloy is interpolated linearly between calculated ones.", "barriers_from_the_first_layer_into_the_second_eV": {"r²SCAN": {"electrons": 0.394, "holes": -0.159}, "HSE06": {"electrons": 0.572, "holes": -0.161}, "dielectric-dependent hybrid": {"electrons": 0.5, "holes": -0.182}, "that hybrid with spin–orbit coupling": {"electrons": 0.529, "holes": -0.182}}, "calculated_alignment": "staggered (type II)", "layers": [{"material": "KNbO₃", "is_an_ordered_model_of_an_alloy": false, "strains_along_the_cell_vectors_in_the_plane_percent": [-1.17, -1.17], "principal_strains_in_the_plane_percent": [-1.17, -1.17], "strain_along_the_growth_percent": 0.45, "mean_bonds_A": {"Nb–O": 1.986}, "mean_B_O_B_angles_degrees": {"in the plane": 179.9, "across the plane": 179.9}, "electronic_permittivity_r2scan": 5.68, "share_of_exact_exchange": 0.176, "orbitals_of_the_edges_r2scan": {"valence": {"O 2p": 1.0}, "conduction": {"Nb 4d": 1.0}}, "gap_eV": {"r²SCAN": 1.977, "HSE06": 2.864, "dielectric-dependent hybrid": 2.984, "that hybrid with spin–orbit coupling": 2.939}, "structure_before_relaxing_A": {"symbols": ["O", "O", "O", "O", "O", "O", "O", "O", "O", "O", "O", "O", "Nb", "Nb", "Nb", "Nb", "K", "K", "K", "K"], "cell": [[5.586, 0.0, 0.0], [0.0, 5.586, 0.0], [0.0, 0.0, 8.048523]], "positions": [[1.25685, 1.53615, -0.201242], [4.04985, 1.25685, 0.201242], [1.53615, 4.32915, -0.201242], [4.32915, 4.04985, 0.201242], [0.27926, 0.0, 2.012131], [2.51374, 2.793, 2.012131], [1.25685, 1.53615, 4.225503], [4.04985, 1.25685, 3.82302], [1.53615, 4.32915, 4.225503], [4.32915, 4.04985, 3.82302], [-0.27926, 0.0, 6.036393], [3.07226, 2.793, 6.036393], [0.0, 0.0, 0.0], [2.793, 2.793, 0.0], [0.0, 0.0, 4.024262], [2.793, 2.793, 4.024262], [2.793, 0.0, 2.012131], [0.0, 2.793, 2.012131], [2.793, 0.0, 6.036393], [0.0, 2.793, 6.036393]]}, "structure_after_relaxing_A": {"symbols": ["O", "O", "O", "O", "O", "O", "O", "O", "O", "O", "O", "O", "Nb", "Nb", "Nb", "Nb", "K", "K", "K", "K"], "cell": [[5.586, 0.0, 0.0], [0.0, 5.586, 0.0], [0.0, 0.0, 8.028218]], "positions": [[1.395501, 1.397483, 8.02745], [4.188501, 1.395517, 0.000769], [1.397499, 4.190483, 8.02745], [4.190499, 4.188517, 0.000769], [0.000898, 0.000121, 2.007055], [2.792102, 2.793121, 2.007055], [1.395501, 1.397483, 4.014878], [4.188501, 1.395517, 4.01334], [1.397499, 4.190483, 4.014878], [4.190499, 4.188517, 4.01334], [5.585102, -0.000121, 6.021164], [2.793898, 2.792879, 6.021164], [-0.0, -0.0, 0.0], [2.793, 2.793, 0.0], [-0.0, -0.0, 4.014109], [2.793, 2.793, 4.014109], [2.792961, -8e-06, 2.007055], [3.9e-05, 2.792992, 2.007055], [2.793039, 8e-06, 6.021164], [-3.9e-05, 2.793008, 6.021164]]}}, {"material": "Ba₀.₅Sr₀.₅TiO₃", "is_an_ordered_model_of_an_alloy": true, "strains_along_the_cell_vectors_in_the_plane_percent": [0.0, 0.0], "principal_strains_in_the_plane_percent": [-0.0, -0.0], "strain_along_the_growth_percent": -0.02, "mean_bonds_A": {"Ti–O": 1.975}, "mean_B_O_B_angles_degrees": {"in the plane": 178.2, "across the plane": 180.0}, "electronic_permittivity_r2scan": 5.85, "share_of_exact_exchange": 0.171, "orbitals_of_the_edges_r2scan": {"valence": {"O 2p": 0.999}, "conduction": {"Ti 3d": 0.999}}, "gap_eV": {"r²SCAN": 2.213, "HSE06": 3.275, "dielectric-dependent hybrid": 3.302, "that hybrid with spin–orbit coupling": 3.286}, "structure_before_relaxing_A": {"symbols": ["O", "O", "O", "O", "O", "O", "O", "O", "O", "O", "O", "O", "Ti", "Ti", "Ti", "Ti", "Ba", "Sr", "Ba", "Sr"], "cell": [[5.586, 0.0, 0.0], [0.0, 5.586, 0.0], [0.0, 0.0, 7.9]], "positions": [[1.25685, 1.53615, -0.197495], [4.04985, 1.25685, 0.197495], [1.53615, 4.32915, -0.197495], [4.32915, 4.04985, 0.197495], [0.279307, 0.0, 1.975], [2.513693, 2.793, 1.975], [1.25685, 1.53615, 4.147495], [4.04985, 1.25685, 3.752505], [1.53615, 4.32915, 4.147495], [4.32915, 4.04985, 3.752505], [-0.279307, 0.0, 5.925], [3.072307, 2.793, 5.925], [0.0, 0.0, 0.0], [2.793, 2.793, 0.0], [0.0, 0.0, 3.95], [2.793, 2.793, 3.95], [2.793, 0.0, 1.975], [0.0, 2.793, 1.975], [2.793, 0.0, 5.925], [0.0, 2.793, 5.925]]}, "structure_after_relaxing_A": {"symbols": ["O", "O", "O", "O", "O", "O", "O", "O", "O", "O", "O", "O", "Ti", "Ti", "Ti", "Ti", "Ba", "Sr", "Ba", "Sr"], "cell": [[5.586, 0.0, 0.0], [0.0, 5.586, 0.0], [0.0, 0.0, 7.898296]], "positions": [[1.375028, 1.418006, 7.898141], [4.211375, 1.418339, 0.000289], [1.374625, 4.167661, 7.898007], [4.210972, 4.167994, 0.000155], [0.000126, -0.000227, 1.974574], [2.79262, 2.793185, 1.974574], [1.375028, 1.418006, 3.949303], [4.211375, 1.418339, 3.948859], [1.374625, 4.167661, 3.949437], [4.210972, 4.167994, 3.948993], [5.585874, 0.000227, 5.923722], [2.79338, 2.792815, 5.923722], [-0.0, -0.0, 0.0], [2.793, 2.793, 0.0], [-0.0, -0.0, 3.949148], [2.793, 2.793, 3.949148], [2.792958, -7.7e-05, 1.974574], [1.8e-05, 2.792976, 1.974574], [2.793042, 7.7e-05, 5.923722], [-1.8e-05, 2.793024, 5.923722]]}}], "superlattice": {"thicknesses_A": {"Ba₀.₅Sr₀.₅TiO₃": 21.7, "KNbO₃": 26.1}, "atoms_held": [1, 3, 6, 8, 11, 14, 17, 20, 23, 26, 29, 31, 34, 36, 39, 42, 45, 48, 51, 53, 56, 59, 63, 66, 70, 73, 76, 79, 82, 85, 89, 92, 95, 98, 102, 105, 108, 111, 115, 118], "structure_before_relaxing_A": {"symbols": ["O", "O", "O", "O", "O", "O", "O", "O", "O", "O", "O", "O", "O", "O", "O", "O", "O", "O", "O", "O", "O", "O", "O", "O", "O", "O", "O", "O", "O", "O", "O", "O", "O", "Ti", "Ti", "Ti", "Ti", "Ti", "Ti", "Ti", "Ti", "Ti", "Ti", "Ti", "Ba", "Ba", "Ba", "Sr", "Sr", "Sr", "Ba", "Ba", "Sr", "Sr", "Sr", "O", "O", "O", "O", "O", "O", "O", "O", "O", "O", "O", "O", "O", "O", "O", "O", "O", "O", "O", "O", "O", "O", "O", "O", "O", "O", "O", "O", "O", "O", "O", "O", "O", "O", "O", "O", "O", "O", "O", "Nb", "Nb", "Nb", "Nb", "Nb", "Nb", "Nb", "Nb", "Nb", "Nb", "Nb", "Nb", "Nb", "K", "K", "K", "K", "K", "K", "K", "K", "K", "K", "K", "K", "K"], "cell": [[5.586, 0.0, 0.0], [0.0, 5.586, 0.0], [0.0, 0.0, 47.812023]], "positions": [[1.375028, 1.418006, 47.811868], [1.375028, 1.418006, 7.898141], [1.375028, 1.418006, 15.796437], [4.211375, 1.418339, 7.898585], [4.211375, 1.418339, 15.796881], [1.374625, 4.167661, 47.811734], [1.374625, 4.167661, 7.898007], [1.374625, 4.167661, 15.796303], [4.210972, 4.167994, 7.898451], [4.210972, 4.167994, 15.796747], [0.000126, 5.585773, 1.974574], [0.000126, 5.585773, 9.87287], [0.000126, 5.585773, 17.771166], [2.79262, 2.793185, 1.974574], [2.79262, 2.793185, 9.87287], [2.79262, 2.793185, 17.771166], [1.375028, 1.418006, 3.949303], [1.375028, 1.418006, 11.847599], [1.375028, 1.418006, 19.745895], [4.211375, 1.418339, 3.948859], [4.211375, 1.418339, 11.847155], [4.211375, 1.418339, 19.745451], [1.374625, 4.167661, 3.949437], [1.374625, 4.167661, 11.847733], [1.374625, 4.167661, 19.746029], [4.210972, 4.167994, 3.948993], [4.210972, 4.167994, 11.847289], [4.210972, 4.167994, 19.745585], [5.585874, 0.000227, 5.923722], [5.585874, 0.000227, 13.822018], [2.79338, 2.792815, 5.923722], [2.79338, 2.792815, 13.822018], [2.79338, 2.792815, 21.720314], [0.0, 0.0, -0.0], [0.0, 0.0, 7.898296], [0.0, 0.0, 15.796592], [2.793, 2.793, 7.898296], [2.793, 2.793, 15.796592], [0.0, 0.0, 3.949148], [0.0, 0.0, 11.847444], [0.0, 0.0, 19.74574], [2.793, 2.793, 3.949148], [2.793, 2.793, 11.847444], [2.793, 2.793, 19.74574], [2.792958, 5.585923, 1.974574], [2.792958, 5.585923, 9.87287], [2.792958, 5.585923, 17.771166], [1.8e-05, 2.792976, 1.974574], [1.8e-05, 2.792976, 9.87287], [1.8e-05, 2.792976, 17.771166], [2.793042, 7.7e-05, 5.923722], [2.793042, 7.7e-05, 13.822018], [5.585982, 2.793024, 5.923722], [5.585982, 2.793024, 13.822018], [5.585982, 2.793024, 21.720314], [1.395501, 1.397483, 23.7266], [1.395501, 1.397483, 31.754818], [1.395501, 1.397483, 39.783036], [4.188501, 1.395517, 23.728137], [4.188501, 1.395517, 31.756355], [4.188501, 1.395517, 39.784573], [4.188501, 1.395517, 0.000769], [1.397499, 4.190483, 23.7266], [1.397499, 4.190483, 31.754818], [1.397499, 4.190483, 39.783036], [4.190499, 4.188517, 23.728137], [4.190499, 4.188517, 31.756355], [4.190499, 4.188517, 39.784573], [4.190499, 4.188517, 0.000769], [0.000898, 0.000121, 25.734423], [0.000898, 0.000121, 33.762641], [0.000898, 0.000121, 41.790859], [2.792102, 2.793121, 25.734423], [2.792102, 2.793121, 33.762641], [2.792102, 2.793121, 41.790859], [1.395501, 1.397483, 27.742246], [1.395501, 1.397483, 35.770464], [1.395501, 1.397483, 43.798682], [4.188501, 1.395517, 27.740708], [4.188501, 1.395517, 35.768926], [4.188501, 1.395517, 43.797144], [1.397499, 4.190483, 27.742246], [1.397499, 4.190483, 35.770464], [1.397499, 4.190483, 43.798682], [4.190499, 4.188517, 27.740708], [4.190499, 4.188517, 35.768926], [4.190499, 4.188517, 43.797144], [5.585102, 5.585879, 21.720314], [5.585102, 5.585879, 29.748532], [5.585102, 5.585879, 37.77675], [5.585102, 5.585879, 45.804968], [2.793898, 2.792879, 29.748532], [2.793898, 2.792879, 37.77675], [2.793898, 2.792879, 45.804968], [0.0, 0.0, 23.727368], [0.0, 0.0, 31.755586], [0.0, 0.0, 39.783804], [2.793, 2.793, 23.727368], [2.793, 2.793, 31.755586], [2.793, 2.793, 39.783804], [2.793, 2.793, -0.0], [0.0, 0.0, 27.741477], [0.0, 0.0, 35.769695], [0.0, 0.0, 43.797913], [2.793, 2.793, 27.741477], [2.793, 2.793, 35.769695], [2.793, 2.793, 43.797913], [2.792961, 5.585992, 25.734423], [2.792961, 5.585992, 33.762641], [2.792961, 5.585992, 41.790859], [3.9e-05, 2.792992, 25.734423], [3.9e-05, 2.792992, 33.762641], [3.9e-05, 2.792992, 41.790859], [2.793039, 8e-06, 21.720314], [2.793039, 8e-06, 29.748532], [2.793039, 8e-06, 37.77675], [2.793039, 8e-06, 45.804968], [5.585961, 2.793008, 29.748532], [5.585961, 2.793008, 37.77675], [5.585961, 2.793008, 45.804968]]}, "structure_after_relaxing_A": {"symbols": ["O", "O", "O", "O", "O", "O", "O", "O", "O", "O", "O", "O", "O", "O", "O", "O", "O", "O", "O", "O", "O", "O", "O", "O", "O", "O", "O", "O", "O", "O", "O", "O", "O", "Ti", "Ti", "Ti", "Ti", "Ti", "Ti", "Ti", "Ti", "Ti", "Ti", "Ti", "Ba", "Ba", "Ba", "Sr", "Sr", "Sr", "Ba", "Ba", "Sr", "Sr", "Sr", "O", "O", "O", "O", "O", "O", "O", "O", "O", "O", "O", "O", "O", "O", "O", "O", "O", "O", "O", "O", "O", "O", "O", "O", "O", "O", "O", "O", "O", "O", "O", "O", "O", "O", "O", "O", "O", "O", "O", "Nb", "Nb", "Nb", "Nb", "Nb", "Nb", "Nb", "Nb", "Nb", "Nb", "Nb", "Nb", "Nb", "K", "K", "K", "K", "K", "K", "K", "K", "K", "K", "K", "K", "K"], "cell": [[5.586, 0.0, 0.0], [0.0, 5.586, 0.0], [0.0, 0.0, 47.812023]], "positions": [[1.376716, 1.40089, 47.874906], [1.375028, 1.418006, 7.898141], [1.375509, 1.417932, 15.798262], [4.211375, 1.418339, 7.898585], [4.210539, 1.417616, 15.798588], [1.376583, 4.184019, 47.874681], [1.374625, 4.167661, 7.898007], [1.375504, 4.168449, 15.798025], [4.210972, 4.167994, 7.898451], [4.210903, 4.168411, 15.798285], [-0.000261, 5.585364, 1.980723], [0.000126, 5.585773, 9.87287], [0.000618, 5.586242, 17.775619], [2.792043, 2.792722, 2.017877], [2.79262, 2.793185, 9.87287], [2.793121, 2.793779, 17.77586], [1.371221, 1.416759, 3.9677], [1.375028, 1.418006, 11.847599], [1.363706, 1.430827, 19.743282], [4.21464, 1.416825, 3.967407], [4.211375, 1.418339, 11.847155], [4.22397, 1.431152, 19.743037], [1.371336, 4.168875, 3.967913], [1.374625, 4.167661, 11.847733], [1.363893, 4.157052, 19.743911], [4.214795, 4.16854, 3.9676], [4.210972, 4.167994, 11.847289], [4.223503, 4.156966, 19.743398], [5.585799, 0.00013, 5.930715], [5.585874, 0.000227, 13.822018], [2.793683, 2.792847, 5.936525], [2.79338, 2.792815, 13.822018], [2.793949, 2.793427, 21.748064], [-0.001212, -0.000336, 0.025639], [0.0, 0.0, 7.898296], [0.000186, 0.000211, 15.796593], [2.793, 2.793, 7.898296], [2.793196, 2.793227, 15.79611], [-0.000133, -0.000343, 3.972525], [0.0, 0.0, 11.847444], [0.000827, 0.001091, 19.734793], [2.792993, 2.792651, 3.959384], [2.793, 2.793, 11.847444], [2.793775, 2.794195, 19.73394], [2.792707, 5.585593, 2.005787], [2.792958, 5.585923, 9.87287], [2.793574, 5.586744, 17.800588], [0.000739, 2.792726, 2.012968], [1.8e-05, 2.792976, 9.87287], [0.000353, 2.793407, 17.772523], [2.792935, -7.5e-05, 5.934472], [2.793042, 7.7e-05, 13.822018], [5.585917, 2.792901, 5.936385], [5.585982, 2.793024, 13.822018], [5.586564, 2.793145, 21.591602], [1.37599, 1.417514, 23.692893], [1.395501, 1.397483, 31.754818], [1.40317, 1.403093, 39.786171], [4.205062, 1.412045, 23.694278], [4.188501, 1.395517, 31.756355], [4.182392, 1.403157, 39.786785], [4.206401, 1.400478, 0.062737], [1.380681, 4.173588, 23.693401], [1.397499, 4.190483, 31.754818], [1.402973, 4.182379, 39.786126], [4.210511, 4.16886, 23.692899], [4.190499, 4.188517, 31.756355], [4.182428, 4.182472, 39.786723], [4.206456, 4.184509, 0.06259], [0.000581, -7.3e-05, 25.726795], [0.000898, 0.000121, 33.762641], [-0.000126, -6e-05, 41.769704], [2.793, 2.793307, 25.727393], [2.792102, 2.793121, 33.762641], [2.792422, 2.792919, 41.806411], [1.396645, 1.396693, 27.735682], [1.395501, 1.397483, 35.770464], [1.397594, 1.397638, 43.808515], [4.188857, 1.395773, 27.735256], [4.188501, 1.395517, 35.768926], [4.187363, 1.397772, 43.808634], [1.397537, 4.190446, 27.735892], [1.397499, 4.190483, 35.770464], [1.397681, 4.188357, 43.808722], [4.189766, 4.189516, 27.735305], [4.190499, 4.188517, 35.768926], [4.187218, 4.188285, 43.808821], [5.586331, 5.587377, 21.747894], [5.585562, 5.586116, 29.745233], [5.585102, 5.585879, 37.77675], [5.58477, 5.585937, 45.812202], [2.79366, 2.793067, 29.746295], [2.793898, 2.792879, 37.77675], [2.791671, 2.792594, 45.825755], [0.001591, 0.001368, 23.706259], [0.0, 0.0, 31.755586], [4.4e-05, 0.000298, 39.836822], [2.79457, 2.794389, 23.705385], [2.793, 2.793, 31.755586], [2.793091, 2.793249, 39.727259], [2.79196, 2.792599, -0.090166], [0.000402, 0.000359, 27.735979], [0.0, 0.0, 35.769695], [-0.001736, -0.000977, 43.902597], [2.793437, 2.793388, 27.735123], [2.793, 2.793, 35.769695], [2.791142, 2.791963, 43.71149], [2.7937, 5.586639, 25.72641], [2.792961, 5.585992, 33.762641], [2.792436, 5.585617, 41.792061], [0.000601, 2.79354, 25.737909], [3.9e-05, 2.792992, 33.762641], [-0.000791, 2.792854, 41.792373], [2.793833, 0.000796, 21.65421], [2.793095, 9.3e-05, 29.746397], [2.793039, 8e-06, 37.77675], [2.79169, -0.000525, 45.826012], [5.586139, 2.793072, 29.7466], [5.585961, 2.793008, 37.77675], [5.584777, 2.792658, 45.829029]]}}, "run_times": ["r²SCAN relaxation of a strained layer in the DFT code, 4 runs (20 atoms): 20 to 40 s each on 16 vCPUs (AMD EPYC, Intel Xeon).", "r²SCAN bands and permittivity of a strained layer in the DFT code, 2 runs (20 atoms): 50 to 57 s each on 16 vCPUs (AMD EPYC).", "r²SCAN, HSE06, dielectric-dependent hybrid and spin–orbit levels of a strained layer in the DFT code, 2 runs (20 atoms): 80 to 173 s each on 16 vCPUs (AMD EPYC).", "r²SCAN relaxation of the superlattice (120 atoms): 187 s on 16 vCPUs (AMD EPYC)."]}